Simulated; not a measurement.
{"material": "amorphous SiO₂/largely crystalline HfO₂ with an oxide layer of 50% Be and 50% Mg, at 10.9×10¹⁴ cations/cm²", "family": "thinner and thicker dipole layers between amorphous silica and largely crystalline hafnia", "design": {"dopant": "Be", "codopant": "Mg", "share": 50, "cations": 12}, "added_cations_1e14_per_cm2": {"Be": 5.44, "Mg": 5.44}, "method": "Learned potentials made this structure. NEP89 quenched the two films, and PET-MAD relaxed them, and then, with every mass set to 25 u, melted the middle of the stack at 5000 K, held it at 3200 K for 4.5 ps, cooled it to 1400 K in 9 ps and then to 100 K, and relaxed it. r²SCAN at 500 eV (PAW, Γ point, dipole correction) then relaxed it for up to 12 steps, towards 0.12 eV/Å. Atoms tagged 0 stayed where the potentials put them, and those tagged 2 moved as one body. The undoped stacks' and crystalline oxides' values were calculated beforehand in the DFT code, with the same PAW files. A threshold shift is the vacuum step of a blank, which is the same stack with a layer of HfO₂, less this stack's. The blank's layer has as many cations as this one. What HSE06 adds to the blank is taken from a blank with eight. No cell was tested for whether bonds still join the silica to the hafnia.", "check_against_measurements": "At this dose the method failed its check. With La, Al and Y, mean shifts from the blank were 0.37 V off, where predicting no shift gives 0.29, though the three came out in the measured order. From the stack with no layer, which wasn't the check's zero, they were 0.20 V off. The measured values were interpolated or scaled from other doses, and the other elements and quantities are unchecked at this one. No measured shift was compared for Be. Measured with Mg alone, in other stacks: −0.2 V (Ritzenthaler et al., ICICDT 2015) and −0.5 V (Sato et al., VLSI Symposium 2008), both at unknown doses.", "limits": "There is no silicon channel, gate metal or fixed charge, and the layer was put at the interface by hand. The potentials have no explicit long-range electrostatics. PET-MAD's energies favour large dipoles more than r²SCAN's do, so it probably exaggerates differences between layers. The slab's free faces can set its gap. The melt's height is fixed by an assumed volume for each oxide, which the added thickness mostly repeats.", "note": "This is one small glass. Its step scatters from glass to glass by 0.6 to 1.2 V, depending on the layer, so only the mean of many is a prediction. A state's shares are as the DFT code divides it among the atoms, and another division would give other shares.", "zero_of_the_shifts": "The blank only adds HfO₂ to HfO₂, which should shift nothing, yet its vacuum step lies 0.41 ± 0.05 V from that of the stack with no layer, for an unknown cause. So the zero of these shifts is unsure by about that much, and those from the blank were mostly more negative than the measured ones. This layer's mean shift is negative from the blank and positive from the stack with no layer, so the calculation doesn't show which way it moves a threshold.", "threshold_shift_of_all_cells_V": {"mean": -0.399, "standard_error": 0.084, "cells": 128, "mean_from_the_stack_with_no_layer": 0.011}, "r2SCAN": {"vacuum_step_hafnia_less_silica_eV": -1.475, "slab_gap_eV": 3.675, "highest_filled_state_shares": {"Si": 0.0, "O": 0.94, "Hf": 0.05, "Mg": 0.01, "Be": 0.0}, "lowest_empty_state_shares": {"Si": 0.0, "O": 0.39, "Hf": 0.6, "Mg": 0.0, "Be": 0.0}, "threshold_shift_V": -0.245, "largest_force_left_eV_per_angstrom": 0.087, "dopants": {"Be": {"effective_coordination_number": 3.2, "oxygen_bond_angstrom": 1.578, "share_of_its_oxygens_on_Si": 0.61, "share_of_its_oxygens_on_Hf": 0.5}, "Mg": {"effective_coordination_number": 4.66, "oxygen_bond_angstrom": 2.039, "share_of_its_oxygens_on_Si": 0.48, "share_of_its_oxygens_on_Hf": 0.56}}, "Si_O_Si_bridges": 39, "oxygens_on_one_Si": 18, "O_O_bonds": 0}, "structure_from_the_learned_potentials": {"cell_angstrom": [10.5, 10.5, 29.0], "elements": "Si O O Si Si O O O O Si O O O Si O Si O Si O O O O Si O Si Si Si Si O O Si O O O Si Si Si Si O O O O Si O O O Si O O O O O O O O Si O O O O O O O O O Si O Si O Si O Si O O O Hf O O Hf O Hf Hf Hf O O Hf Hf O Hf O O O Hf O Hf O O O O O Hf Hf O O Hf O Hf O O O O O O Hf Hf O O Hf O O O O O Hf O Hf O O O Hf O Hf O O O Hf Hf O O Hf O O O O Mg Be Mg Mg Be O Mg Be Be O O O O O Be Mg O Be O O O Mg O O", "tags": "011110101110101011011100011100110011010010000101001111111101111000100001212211212121211222211211112122212211112111122122121122222212211212112121111111111111111111111111", "positions_angstrom": [[6.169, 8.598, 8.761], [10.442, 9.552, 13.01], [9.956, 2.996, 10.388], [0.053, 8.441, 11.85], [8.933, 4.692, 13.937], [3.147, 6.063, 7.002], [0.748, 1.649, 12.339], [7.966, 6.501, 6.258], [5.557, 8.107, 10.141], [8.105, 6.782, 12.374], [10.407, 10.164, 17.059], [3.481, 0.656, 8.421], [2.969, 6.282, 16.314], [1.668, 5.991, 7.692], [7.895, 7.022, 10.804], [1.436, 3.488, 6.393], [3.255, 1.58, 14.972], [2.253, 1.859, 13.612], [7.749, 8.847, 8.952], [9.523, 0.956, 19.755], [5.011, 1.259, 10.44], [1.636, 5.38, 11.768], [9.06, 3.06, 6.738], [9.16, 4.525, 7.383], [2.323, 1.757, 8.609], [9.966, 2.644, 11.994], [4.962, 4.619, 12.668], [2.095, 6.613, 10.787], [2.502, 4.258, 5.38], [5.231, 5.897, 5.602], [8.728, 7.826, 9.664], [8.673, 1.757, 12.459], [0.892, 1.212, 9.131], [1.892, 6.64, 9.172], [4.991, 7.327, 11.404], [8.844, 10.214, 16.557], [6.396, 6.218, 6.746], [2.136, 5.015, 13.297], [6.425, 4.864, 7.683], [9.197, 1.808, 7.772], [8.009, 5.224, 12.716], [5.918, 7.503, 7.601], [6.14, 3.351, 7.106], [2.119, 2.193, 7.057], [5.834, 2.175, 8.175], [2.861, 2.672, 9.847], [3.899, 4.96, 6.029], [5.028, 8.377, 12.629], [10.445, 3.09, 5.798], [4.702, 3.563, 6.357], [8.092, 3.678, 14.883], [3.259, 1.467, 12.364], [1.55, 7.952, 11.531], [5.702, 3.725, 13.736], [5.722, 5.979, 12.072], [3.868, 2.242, 11.069], [4.447, 3.7, 11.47], [8.891, 0.716, 10.069], [7.493, 2.953, 6.223], [3.725, 5.483, 13.419], [9.904, 8.648, 10.395], [3.668, 6.662, 10.874], [8.448, 8.914, 15.697], [9.209, 6.753, 8.59], [0.376, 6.528, 6.771], [5.028, 0.92, 8.84], [9.706, 7.237, 12.601], [9.854, 1.72, 9.254], [5.696, 10.062, 8.34], [9.309, 6.097, 7.141], [1.32, 4.409, 7.752], [1.403, 6.301, 15.98], [7.495, 10.106, 21.803], [7.288, 7.751, 13.389], [2.242, 2.371, 23.568], [5.746, 3.742, 22.093], [1.056, 1.02, 14.559], [4.269, 4.772, 18.31], [3.997, 6.326, 23.196], [8.862, 6.281, 19.431], [2.245, 3.741, 22.095], [4.203, 9.714, 19.19], [9.245, 8.992, 22.096], [2.343, 9.696, 16.649], [5.748, 5.18, 23.619], [7.38, 0.732, 19.615], [0.324, 2.507, 19.395], [7.494, 7.58, 21.611], [0.497, 6.327, 23.196], [0.492, 7.579, 21.611], [9.245, 7.622, 23.569], [4.742, 10.128, 17.225], [1.66, 1.135, 16.648], [5.747, 10.431, 23.618], [0.458, 6.35, 19.086], [10.431, 2.543, 17.311], [9.393, 3.83, 19.981], [7.61, 2.417, 18.587], [2.242, 7.621, 23.571], [2.187, 3.282, 19.904], [2.244, 8.991, 22.097], [7.497, 6.327, 23.195], [3.99, 7.579, 21.612], [6.068, 0.201, 15.005], [0.495, 1.078, 23.193], [0.495, 10.105, 21.805], [0.389, 9.834, 19.454], [7.988, 4.692, 17.465], [4.73, 8.096, 15.716], [4.168, 7.808, 18.511], [0.491, 2.329, 21.609], [0.6, 5.621, 17.227], [2.098, 6.029, 19.907], [8.389, 2.839, 16.766], [7.518, 4.54, 19.398], [9.245, 10.43, 23.619], [3.989, 2.329, 21.61], [4.918, 1.392, 16.055], [0.497, 4.856, 21.806], [2.246, 10.43, 23.62], [5.261, 1.08, 19.388], [5.743, 2.372, 23.564], [0.668, 8.176, 18.33], [4.756, 6.371, 17.146], [2.248, 5.179, 23.62], [3.996, 1.078, 23.194], [9.242, 2.372, 23.565], [3.996, 4.856, 21.805], [5.743, 7.622, 23.567], [9.246, 3.743, 22.093], [10.072, 3.876, 13.086], [7.496, 1.079, 23.192], [3.995, 10.105, 21.806], [5.986, 5.626, 15.566], [7.743, 10.263, 17.804], [5.745, 8.993, 22.095], [4.061, 2.946, 19.198], [7.491, 2.331, 21.608], [6.038, 9.215, 19.961], [7.432, 7.686, 19.361], [9.246, 5.181, 23.619], [9.049, 8.983, 19.989], [7.496, 4.858, 21.803], [5.792, 3.634, 20.065], [7.792, 6.219, 16.286], [3.789, 9.094, 16.426], [7.507, 0.947, 13.891], [5.263, 7.024, 14.176], [0.306, 0.49, 13.301], [1.272, 5.699, 14.455], [9.698, 7.906, 14.545], [8.185, 0.613, 11.404], [6.304, 4.065, 15.122], [3.376, 2.034, 17.463], [9.152, 5.987, 14.896], [2.337, 9.398, 20.031], [6.204, 2.864, 16.238], [7.262, 10.229, 12.284], [0.972, 8.833, 16.863], [6.38, 9.132, 16.291], [1.438, 0.907, 18.714], [6.504, 9.027, 12.741], [6.814, 7.501, 17.43], [8.632, 1.058, 15.655], [0.762, 7.797, 15.73], [4.012, 6.259, 19.967], [6.19, 6.152, 19.633], [2.164, 3.459, 13.624]]}, "structure_after_r2SCAN": {"cell_angstrom": [10.5, 10.5, 29.0], "elements": "Si O O Si Si O O O O Si O O O Si O Si O Si O O O O Si O Si Si Si Si O O Si O O O Si Si Si Si O O O O Si O O O Si O O O O O O O O Si O O O O O O O O O Si O Si O Si O Si O O O Hf O O Hf O Hf Hf Hf O O Hf Hf O Hf O O O Hf O Hf O O O O O Hf Hf O O Hf O Hf O O O O O O Hf Hf O O Hf O O O O O Hf O Hf O O O Hf O Hf O O O Hf Hf O O Hf O O O O Mg Be Mg Mg Be O Mg Be Be O O O O O Be Mg O Be O O O Mg O O", "tags": "011110101110101011011100011100110011010010000101001111111101111000100001212211212121211222211211112122212211112111122122121122222212211212112121111111111111111111111111", "positions_angstrom": [[6.169, 8.598, 8.761], [10.736, 9.602, 12.943], [9.934, 3.052, 10.278], [0.229, 8.537, 11.732], [9.238, 4.775, 13.822], [3.147, 6.063, 7.002], [0.696, 1.61, 12.11], [7.966, 6.501, 6.258], [5.587, 8.128, 10.143], [8.302, 6.886, 12.385], [10.936, 10.238, 16.95], [3.481, 0.656, 8.421], [3.454, 6.318, 16.218], [1.668, 5.991, 7.692], [7.992, 7.142, 10.84], [1.436, 3.488, 6.393], [3.724, 1.74, 14.982], [2.731, 1.899, 13.682], [7.749, 8.847, 8.952], [10.138, 1.077, 19.674], [5.087, 1.238, 10.424], [1.781, 5.443, 11.797], [9.06, 3.06, 6.738], [9.16, 4.525, 7.383], [2.323, 1.757, 8.609], [10.009, 2.664, 11.878], [5.192, 4.588, 12.648], [2.224, 6.633, 10.76], [2.502, 4.258, 5.38], [5.231, 5.897, 5.602], [8.79, 7.88, 9.64], [8.623, 1.93, 12.351], [0.892, 1.212, 9.131], [1.892, 6.64, 9.172], [5.112, 7.285, 11.395], [9.372, 10.301, 16.449], [6.396, 6.218, 6.746], [2.374, 5.011, 13.262], [6.425, 4.864, 7.683], [9.197, 1.808, 7.772], [8.231, 5.319, 12.683], [5.918, 7.503, 7.601], [6.14, 3.351, 7.106], [2.119, 2.193, 7.057], [5.834, 2.175, 8.175], [2.926, 2.672, 9.843], [3.899, 4.96, 6.029], [5.179, 8.338, 12.619], [10.445, 3.09, 5.798], [4.702, 3.563, 6.357], [8.426, 3.79, 14.822], [3.424, 1.403, 12.317], [1.721, 8.018, 11.436], [5.959, 3.74, 13.74], [5.901, 5.95, 12.013], [3.973, 2.247, 11.031], [4.611, 3.658, 11.479], [8.906, 0.703, 10.049], [7.493, 2.953, 6.223], [3.96, 5.452, 13.391], [10.03, 8.691, 10.292], [3.798, 6.606, 10.837], [8.958, 9.037, 15.55], [9.209, 6.753, 8.59], [0.376, 6.528, 6.771], [5.028, 0.92, 8.84], [9.896, 7.35, 12.526], [9.854, 1.72, 9.254], [5.696, 10.062, 8.34], [9.309, 6.097, 7.141], [1.32, 4.409, 7.752], [1.872, 6.326, 15.969], [8.131, 10.219, 21.689], [7.44, 7.781, 13.424], [2.877, 2.484, 23.454], [6.381, 3.855, 21.979], [1.531, 1.019, 14.404], [4.843, 4.876, 18.256], [4.633, 6.438, 23.082], [9.451, 6.402, 19.344], [2.881, 3.854, 21.981], [4.813, 9.81, 19.114], [9.88, 9.105, 21.982], [2.852, 9.778, 16.523], [6.384, 5.293, 23.505], [8.012, 0.82, 19.518], [0.926, 2.626, 19.274], [8.129, 7.693, 21.497], [1.133, 6.44, 23.082], [1.128, 7.692, 21.497], [9.881, 7.735, 23.455], [5.26, 10.197, 17.164], [2.159, 1.22, 16.575], [6.383, 10.543, 23.504], [1.071, 6.467, 19.105], [11.015, 2.617, 17.178], [10.032, 3.964, 19.87], [8.255, 2.502, 18.487], [2.878, 7.733, 23.457], [2.799, 3.372, 19.806], [2.88, 9.104, 21.983], [8.133, 6.44, 23.081], [4.626, 7.692, 21.498], [6.487, 0.256, 14.965], [1.131, 1.191, 23.079], [1.131, 10.218, 21.691], [0.992, 9.939, 19.358], [8.56, 4.8, 17.366], [5.198, 8.168, 15.658], [4.752, 7.901, 18.451], [1.127, 2.442, 21.495], [1.139, 5.677, 17.268], [2.746, 6.137, 19.847], [8.931, 2.948, 16.66], [8.134, 4.667, 19.3], [9.881, 10.543, 23.505], [4.624, 2.442, 21.496], [5.424, 1.482, 16.047], [1.133, 4.969, 21.692], [2.882, 10.542, 23.506], [5.888, 1.188, 19.262], [6.378, 2.485, 23.45], [1.266, 8.268, 18.261], [5.232, 6.461, 17.066], [2.884, 5.292, 23.506], [4.631, 1.191, 23.08], [9.878, 2.485, 23.451], [4.631, 4.968, 21.692], [6.379, 7.734, 23.453], [9.881, 3.856, 21.979], [10.288, 3.908, 12.944], [8.132, 1.191, 23.078], [4.63, 10.218, 21.692], [6.401, 5.658, 15.507], [8.313, 10.312, 17.726], [6.38, 9.106, 21.981], [4.674, 3.043, 19.112], [8.126, 2.444, 21.494], [6.662, 9.32, 19.86], [8.035, 7.801, 19.224], [9.882, 5.293, 23.505], [9.646, 9.11, 19.88], [8.132, 4.97, 21.689], [6.421, 3.741, 19.955], [8.219, 6.26, 16.155], [4.294, 9.197, 16.351], [7.911, 0.893, 13.845], [5.57, 7.013, 14.133], [0.704, 0.532, 13.143], [1.601, 5.623, 14.516], [10.207, 7.96, 14.464], [8.209, 0.7, 11.375], [6.715, 4.1, 15.065], [3.916, 2.097, 17.434], [9.55, 6.066, 14.762], [2.946, 9.52, 19.931], [6.694, 2.932, 16.26], [7.449, 10.205, 12.27], [1.507, 8.901, 16.77], [6.892, 9.172, 16.162], [2.004, 1.002, 18.607], [6.653, 9.032, 12.731], [7.362, 7.582, 17.31], [9.12, 1.155, 15.57], [1.246, 7.822, 15.684], [4.657, 6.352, 19.894], [6.808, 6.274, 19.561], [2.39, 3.434, 13.486]]}, "run_times": ["melt and quench of 2 cells with the learned potential PET-MAD, 64 runs (168 atoms): 2,767 to 6,503 s each on 4 vCPUs (AMD EPYC, Intel Xeon).", "r²SCAN relaxation, 128 runs (168 atoms): 121 to 727 s each on 16 vCPUs (AMD EPYC, Intel Xeon).", "HSE06 single point, 4 runs (168 atoms): 395 to 955 s each on 16 vCPUs (AMD EPYC, Intel Xeon)."]}